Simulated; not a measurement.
{"formula": "TaNbPd2", "space_group": "P4/mmm", "property": "relaxed structure and formation energy", "method": {"name": "r²SCAN", "program": "dft", "known_error": "On alloys and other crystals with few anions or none in our tests, it missed measured formation enthalpies by 0.05 eV per atom and volumes by 1.5% on average. Its competing phases and elements may have used any of our builds. Put on one zero, their energies agreed within 0.13 meV per atom in nine of ten, but about one magnetic run in fifty ended in another state."}, "notes": ["A learned potential took the relaxation's first steps, and DFT finished it. No distortion of lower symmetry was looked for, except any that an order of spins or orbitals brings, so the crystal may be unstable against one.", "The values with spin–orbit coupling rest on a further run, with no atom moved. All the others leave it out.", "The hull is built from a list of measured and predicted phases of these elements, in the same method. Most of those were relaxed by a learned potential and then loosely by DFT, which in a few left the potential's cell as it was.", "In our tests the cohesive energies of 22 transition metals missed by 0.4 eV per atom on average, and a compound carries its elements' errors in proportion.", "The states at the Fermi level are averaged over about 0.1 eV.", "The formation energy is relative to bcc Ta, bcc Nb and fcc Pd (ferromagnetic in r²SCAN, unlike the real metal; the moments lower that metal by about 10 meV per Pd atom).", "Our list of phases has no other structure of this formula, so none was compared."], "values": {"formation_energy_eV_per_atom": -0.292, "energy_above_hull_meV_per_atom": 65, "cohesive_energy_eV_per_atom": 5.94, "band_gap_eV": 0.0, "states_at_fermi_level_per_eV_per_atom": 0.75, "unenhanced_sommerfeld_coefficient_mJ_per_K2_per_mol_of_atoms": 1.78, "density_g_per_cm3": 12.57, "volume_Å3_per_atom": 16.07, "magnetic_order": "none", "formation_energy_with_spin_orbit_eV_per_atom": -0.291, "band_gap_with_spin_orbit_eV": 0.0, "states_at_fermi_level_with_spin_orbit_per_eV_per_atom": 0.75, "dimensions_of_bonding": 3, "is_polar": false, "nearest_neighbours_Å": {"Pd–Pd": 2.8, "Ta–Nb": 2.8}, "neighbours": {"Ta": "4 Nb at 2.80 Å and 8 Pd at 2.85 Å [cuboctahedron]", "Nb": "4 Ta at 2.80 Å and 8 Pd at 2.85 Å [cuboctahedron]", "Pd": "4 Pd at 2.80 Å, 4 Ta at 2.85 Å and 4 Nb at 2.85 Å [cuboctahedron]"}, "shortest_distances_of_other_pairs_Å": {"Ta–Ta": 3.96, "Nb–Nb": 3.96}, "lowest_mixture_of_other_formulas": [{"formula": "TaPd", "space_group": "P4/nmm", "share_of_atoms": 0.5, "formation_energy_eV_per_atom": -0.374, "structure_is_from": "the Materials Project"}, {"formula": "NbPd2", "space_group": "Immm", "share_of_atoms": 0.25, "formation_energy_eV_per_atom": -0.436, "structure_is_from": "the Materials Project"}, {"formula": "Nb2Pd", "space_group": "Fmmm", "share_of_atoms": 0.25, "formation_energy_eV_per_atom": -0.244, "structure_is_from": "the Materials Project"}], "energy_above_that_mixture_meV_per_atom": 65}, "structure": {"cell": {"a": 3.957, "c": 4.105}, "sites": [["Ta", "1a", 0, 0, 0], ["Nb", "1c", 0.5, 0.5, 0], ["Pd", "2e", 0, 0.5, 0.5]], "relaxed_in": "r²SCAN", "before_relaxation": {"source": "a calculated one from the Alexandria database", "space_group": "P4/mmm", "cell": {"a": 3.993, "c": 4.127}, "sites": [["Ta", "1a", 0, 0, 0], ["Nb", "1c", 0.5, 0.5, 0], ["Pd", "2e", 0, 0.5, 0.5]]}}, "notes_on_the_results": {"notes": ["No lower state came from starting with parallel or opposed spins."]}, "run_times": {"relaxation_and_ground_state": ["The learned potential PET-MAD, first guess at the structure, which DFT may not use (4 atoms): 14 s on 4 vCPUs (Intel Xeon).", "r²SCAN single point, 11 runs: from 6 s (4 atoms, 500 k-points, light settings) to 24 s (8 atoms, 250 k-points, spin-polarised, light settings) on 4 vCPUs (Intel Xeon), summing to 2.3 min.", "r²SCAN relaxation (4 atoms, 588 k-points, 5 steps): 17 s on 4 vCPUs (Intel Xeon).", "r²SCAN relaxation (4 atoms, 3,168 k-points, 5 steps): 10 s on 16 vCPUs (Intel Xeon).", "r²SCAN single point with band energies (4 atoms, 686 k-points, bands at 292 k-points): 18 s on 4 vCPUs (Intel Xeon).", "r²SCAN single point with density of states (4 atoms, 2,662 k-points): 27 s on 4 vCPUs (Intel Xeon).", "r²SCAN+SOC single point with density of states (4 atoms, 2,662 k-points): 10 s on 16 vCPUs (AMD EPYC).", "Together these used 19 vCPU-minutes."]}}